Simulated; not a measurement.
{"formula": "BaS6", "space_group": "Pbca", "property": "spin–orbit splittings at the band edges", "method": {"name": "r²SCAN with spin–orbit coupling", "program": "dft", "known_error": "In our tests on 11 semiconductors with no atom heavier than tellurium, r²SCAN's split-off energies were typically 5% under the measured ones (in Carrier and Wei, arXiv:cond-mat/0403409), while its gaps are usually too narrow, and its spin splittings have had only one test against measurement (Sakano et al., arXiv:1205.3005)."}, "notes": ["The bands, and so the gap, were made self-consistent with spin–orbit coupling, with no atom moved.", "The crystal has an inversion, which with time reversal keeps every level twofold, so no band's spins are split.", "Coordinates of k are in the reciprocal axes of the conventional cell.", "The remaining notes are on the crystal's structure and ground state.", "The gap in r²SCAN+rVV10 is typically 20 to 30% too narrow, by our tests."], "values": {"r²SCAN_gap_without_the_coupling_eV": 1.28, "r²SCAN_gap_with_the_coupling_eV": 1.28, "valence_top_at": "near k = (0.06, 0.31, 0)", "conduction_bottom_at": "Γ", "valence_spin_splitting_meV": 0, "valence_spin_splitting_coefficient_α_eV_Å": 0, "conduction_spin_splitting_meV": 0, "conduction_spin_splitting_coefficient_α_eV_Å": 0}, "structure": {"cell": {"a": 7.699, "b": 10.329, "c": 17.651}, "sites": [["Ba", "8c", 0.0083, 0.2069, 0.1287], ["S", "8c", 0.1137, 0.6067, 0.6586], ["S", "8c", 0.1552, 0.118, 0.2932], ["S", "8c", 0.1682, 0.2013, 0.9629], ["S", "8c", 0.1758, 0.0091, 0.59], ["S", "8c", 0.2139, 0.5683, 0.7634], ["S", "8c", 0.2483, 0.0146, 0.9801]], "relaxed_in": "r²SCAN+rVV10", "starting_structure": "a calculated one from the Open Quantum Materials Database"}, "ground_state": {"method": "r²SCAN+rVV10", "program": "dft", "energy_above_hull_meV_per_atom": 92, "magnetic_order": "none"}, "notes_on_the_results": {"notes": ["Without the coupling, neither edge is a threefold level that lies clear of the other bands, so no split-off energy is given."]}, "run_times": {"this_property": ["r²SCAN single point (56 atoms, 8 k-points): 35 s on 4 vCPUs (Intel Xeon).", "r²SCAN single point (56 atoms, 36 k-points): 25 s on 16 vCPUs (Intel Xeon).", "r²SCAN single point with band energies, 4 runs (56 atoms, 8 k-points): from 10 s (bands at 5 k-points) to 56 s (bands at 14 k-points) on 16 vCPUs, summing to 1.9 min.", "r²SCAN+SOC single point with band energies (56 atoms, 8 k-points, with a search for the band edges over many further k-points): 3.1 min on 16 vCPUs (Intel Xeon).", "Together these used 89 vCPU-minutes."]}}